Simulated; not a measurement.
{"formula": "HfO2", "space_group": "Pbcn", "property": "refractive index and optical absorption", "method": {"name": "r²SCAN by independent particles, moved to HSE06's gap, without excitons, local fields, phonons or spin–orbit coupling", "program": "dft", "known_error": "In our tests on 54 crystals with direct gaps over 1.2 eV, it missed the refractive index measured below the gap by 3% on average, while Abbe numbers were about a quarter too high, and absorption near the edge was often only half the measured."}, "notes": ["The onsets share the error of HSE06's gap. In our tests on 19 crystals other than halides to which it gave over 6 eV, HSE06 missed the measured gap, mostly an edge of absorption, by 0.65 eV on average, and was usually too narrow.", "Coordinates of k are in the reciprocal axes of the conventional cell.", "The remaining notes are on the crystal's structure and ground state.", "The gap in r²SCAN is typically 20 to 30% too narrow, by our tests."], "values": {"refractive_index_at_long_wavelengths": 2.02, "electronic_permittivity": 4.09, "refractive_index_at_589_nm": 2.05, "refractive_index_at_589_nm_by_polarisation": {"along a": 2.06, "along b": 2.02, "along c": 2.08}, "birefringence_at_long_wavelengths": 0.06, "birefringence_at_589_nm": 0.063, "abbe_number": 48, "onset_of_direct_absorption_at_1_per_μm_eV": 6.7, "onset_above_band_gap_eV": 0.28, "onset_of_direct_absorption_at_10_per_μm_eV": 7.04, "direct_absorption_at_589_nm_per_μm": 0, "efficiency_of_an_ideal_solar_cell_0.5_μm_thick_by_direct_absorption_percent": 0.0}, "measured": ["Measured on HfO2 (phase not stated): electronic permittivity 4 (from refractive index squared).", "Measured on HfO2 (phase not stated): electronic permittivity 4 (refractive index squared).", "Measured on HfO2 (phase not stated): refractive index 1.95 (infrared).", "Measured on HfO2 (phase not stated): refractive index 2.122 (at 589 nm).", "Measured on HfO2 (phase not stated): refractive index 2.08 (at 600 nm, 298 K)."], "structure": {"cell": {"a": 4.904, "b": 5.741, "c": 5.223}, "sites": [["Hf", "4c", 0, 0.1779, 0.25], ["O", "8d", 0.2253, 0.1072, 0.5778]], "relaxed_in": "r²SCAN", "starting_structure": "a calculated one from the Alexandria database"}, "ground_state": {"method": "r²SCAN", "program": "dft", "energy_above_hull_meV_per_atom": 27, "magnetic_order": "none"}, "notes_on_the_results": {"notes": ["Every transition is moved up by 1.14 eV, which makes the least direct gap 6.47 eV, as in HSE06. The band gap in HSE06 is 6.42 eV, and without phonons nothing is absorbed between the two.", "The transition across r²SCAN's least direct gap, at a point near k = (0, 0, 0.39), is weak: its Kane energy 2|p|²/m is 0.02 eV, as a mean over polarisations (0.05 along a, 0.00 along b and 0.00 along c). The first transition at that point whose mean Kane energy is 1 eV or more lies 0.95 eV higher.", "The polarisations' onsets lie close together: their spread, from where one reaches 1 per μm to where all do, is 0.07 eV.", "Up to 13 eV, the mean ε₂, smoothed by 0.1 eV, has a peak of 8.2 at 7.9 eV.", "The remaining notes are on the crystal's structure and ground state.", "The crystal lies 27 meV per atom above another structure of this formula, a measured one (COD 1528988) in space group P2_1/c."]}, "run_times": {"this_property": ["HSE06 single point with band energies (12 atoms, 36 k-points, bands at 8 k-points): 14 s on 16 vCPUs (AMD EPYC).", "r²SCAN single point with independent-particle optics (12 atoms, 120 k-points, 60-point k-mesh for the optics, 130 bands, k·p interpolation between the k-points): 55 s on 4 vCPUs (AMD EPYC).", "r²SCAN single point with independent-particle optics (12 atoms, 120 k-points, 1 k-point for the optics, 42 empty bands): 13 s on 4 vCPUs (AMD EPYC).", "Together these used 8.3 vCPU-minutes."]}}